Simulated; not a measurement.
{"formula": "YPd9Sn2", "space_group": "P4/mmm", "property": "electric field gradients and quadrupole couplings", "method": {"name": "r²SCAN", "program": "our DFT code", "known_error": "In our tests on 74 crystals, 83 quadrupole couplings of various elements lay typically 10% from the measured ones, and within 25% four times in five, though small ones can be far off."}, "notes": ["The gradients are for atoms at rest. Vzz is the tensor's principal value of largest size. A coupling is the size of eQVzz/h, for the isotope's tabulated quadrupole moment Q (Stone, IAEA, INDC(NDS)-0833, 2021). A site's number counts its element's sites in the structure's order.", "Spin–orbit coupling is left out, which can move the gradients at and beside Sn. In our tests it moved some heavy elements' by next to nothing, and Bi's in Bi₂Se₃ by over half."], "caution": "Some of these results are doubtful; see the notes after them.", "values": {"sites": {"Y": {"Vzz_1e21_V_per_m2": 0.68, "asymmetry": 0.0}, "Pd1": {"Vzz_1e21_V_per_m2": -12.0, "asymmetry": 0.0, "Vzz_axis": "along c", "isotope": "105Pd", "quadrupole_coupling_size_MHz": 192, "highest_NQR_line_MHz": 57.5}, "Pd2": {"Vzz_1e21_V_per_m2": -8.93, "asymmetry": 0.19, "Vzz_axis": "at right angles to c", "isotope": "105Pd", "quadrupole_coupling_size_MHz": 142, "highest_NQR_line_MHz": 42.4}, "Pd3": {"Vzz_1e21_V_per_m2": -7.64, "asymmetry": 0.0, "Vzz_axis": "along c", "isotope": "105Pd", "quadrupole_coupling_size_MHz": 122, "highest_NQR_line_MHz": 36.6}, "Pd4": {"Vzz_1e21_V_per_m2": -8.6, "asymmetry": 0.2, "Vzz_axis": "at right angles to c", "isotope": "105Pd", "quadrupole_coupling_size_MHz": 137, "highest_NQR_line_MHz": 40.8}, "Sn": {"Vzz_1e21_V_per_m2": -0.87, "asymmetry": 0.0}}}, "structure": {"cell": {"a": 4.047, "c": 12.024}, "sites": [["Y", "1a", 0, 0, 0], ["Pd", "1c", 0.5, 0.5, 0], ["Pd", "2e", 0, 0.5, 0.5], ["Pd", "2h", 0.5, 0.5, 0.337], ["Pd", "4i", 0, 0.5, 0.174], ["Sn", "2g", 0, 0, 0.3359]], "relaxed_in": "r²SCAN", "starting_structure": "a calculated one from the Alexandria database"}, "ground_state": {"method": "r²SCAN", "program": "our DFT code", "energy_above_hull_meV_per_atom": 3, "magnetic_order": "none"}, "notes_on_the_results": {"notes": ["By Löwdin's projections, Pd1's d orbitals hold 9.36 electrons, and dxy + dx²−y² − (dxz + dyz)/2 − dz² is −0.02, with z along the axis of Vzz; Pd2's d orbitals hold 9.37 electrons, and dxy + dx²−y² − (dxz + dyz)/2 − dz² is −0.06, with z along the axis of Vzz; Pd4's d orbitals hold 9.39 electrons, and dxy + dx²−y² − (dxz + dyz)/2 − dz² is −0.03, with z along the axis of Vzz. These counts move charge from anions to cations, so they compare only between sites with like neighbours, and to about 0.03 electron. A positive imbalance makes Vzz more positive, but uneven p orbitals, which aren't counted, often outweigh it.", "The gradient at Pd1, Pd2, Pd3 and Pd4 is what is left of large parts that cancel. In our repeats of gradients over 0.3 × 10²¹ V/m² that passed our other checks, our DFT code's and VASP's sizes differed by over a quarter at 3 of 36 sites of Pd and 12 of 55 of Pt.", "At Y and Sn, a coarser mesh of k-points may change the gradient by up to a quarter, or by 0.04 × 10²¹ V/m² where it is small."]}, "run_times": {"this_property": ["Our DFT code, r²SCAN single point with electric field gradients (12 atoms, 968 k-points): 12 s on 16 vCPUs (AMD EPYC).", "Our DFT code, r²SCAN single point with electric field gradients (12 atoms, 432 k-points): 22 s on 4 vCPUs (AMD EPYC).", "Our DFT code, r²SCAN single point (12 atoms, 432 k-points): 37 s on 4 vCPUs (AMD EPYC).", "Together these used 7.1 vCPU-minutes."]}}